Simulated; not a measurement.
{"formula": "ErBi2O4Cl", "space_group": "P4/mmm", "property": "point defect", "of": {"defect": "Bi on Er's site"}, "method": {"name": "HSE06 supercell at one k-point, with the atoms held where r²SCAN left them after a search in PBEsol, and corrected for its size", "program": "VASP 6.6.1, with our DFT code for the band gap and the permittivities, and pydefect 0.10.1 for the correction"}, "notes": ["Charges from +2 to 0 were calculated, in a supercell of 64 atoms whose images lie 10.9 Å apart. There, at one mean-value k-point, away from Γ, VASP relaxed seven defect structures with PBEsol, and then, with r²SCAN, the best at each charge that the defect held. A relaxation stops, often at its first step in the second functional, once it is predicted to gain under 4 meV more in the first or 8 meV in the second, and that gain is counted. One that runs out of steps may have up to 50 meV left. The size correction (after Kumagai and Oba) uses a static permittivity of 17 to 27 by axis.", "Only the nearest neighbours are listed, so longer bonds may be left out.", "In such a compound of Bi, HSE06's gap may be too wide as well as too narrow, and the levels' depths err with it.", "The remaining notes are on the crystal's structure and ground state.", "Er is calculated as trivalent, with its 4f electrons held in the core, so their moment and levels are left out. Its PAW file is pslibrary's, regenerated with an added f projector that was set by agreement with VASP.", "The gap in r²SCAN is typically 20 to 30% too narrow, by our tests.", "With spin–orbit coupling a gap in r²SCAN is usually too narrow, so it needn't be nearer the real one than the gap without.", "The ground state's values with spin–orbit coupling are our DFT code's without it, plus the changes that VASP finds in r²SCAN, since our DFT code can't add it with our PAW files that hold 4f electrons in the core."], "caution": "Some of these results are doubtful; see the notes after them.", "values": {"host_band_gap_eV": 2.45, "stable_charges": [2, 0], "further_charges_may_be_stable": true, "transition_levels": [{"charges": "+2/0", "above_valence_band_eV": 0.65, "below_conduction_band_eV": 1.8}]}, "structure": {"cell": {"a": 3.84, "c": 8.956}, "sites": [["Er", "1a", 0, 0, 0], ["Bi", "2h", 0.5, 0.5, 0.2761], ["O", "4i", 0, 0.5, 0.1513], ["Cl", "1b", 0, 0, 0.5]], "relaxed_in": "r²SCAN", "starting_structure": "a measured one from the Crystallography Open Database"}, "ground_state": {"method": "r²SCAN", "program": "our DFT code", "energy_above_hull_meV_per_atom": 0, "magnetic_order_without_4f_moments": "none"}, "notes_on_the_results": {"notes": ["VASP then ran HSE06 on three of the defect's structures and on the perfect cell, with the atoms held. Those are the states that were stable in r²SCAN or might become so, and the hybrid hasn't tested any other charge. The valence-band top is the perfect cell's highest level, moved by r²SCAN's step from its k-point to the true top, and the gap of 2.4 eV is HSE06's by our DFT code. These values leave out spin–orbit coupling, which narrows the ground state's gap by 0.16 eV. The 4f electrons of Er are held in the core, so any band edge, level or trapping that they would bring is left out.", "As the Fermi level rises through the gap, the defect's charge goes from +2 to 0. (+2/0) lies 0.65 eV above the valence-band top and 1.80 eV below the conduction-band bottom. It takes more than one electron at once, but there the charge +1 lies 0.02 eV higher, so near that a negative U isn't shown. No negative state was found to be stable in the gap.", "Counting from the valence-band top, the study from r²SCAN's energies, in the same gap, has (+2/+1) at 0.72 eV; (+1/0) at 0.81 eV.", "At a charge of +2, it has 8 O at 2.27 Å, where Er had 8 O at 2.35 Å. At a charge of 0, it has 8 O at 2.44 Å, where Er had 8 O at 2.35 Å.", "No run was made at a negative charge, since the search stops where PBEsol shows no level of the defect's own for more electrons, so such a state isn't ruled out.", "The remaining notes are on the crystal's structure and ground state.", "The ground state's band edges weren't searched for again with spin–orbit coupling, so its gap with that may be too wide."], "on_the_method": {"known_error": "This sort of defect wasn't checked systematically, but donors' levels deeper than 0.1 eV were 0.3 eV from measured ones on average, and anion vacancies' 0.5 eV."}}, "run_times": {"this_property": ["Our DFT code, r²SCAN single point, 2 runs (8 atoms): 7 s (72 k-points) and 8 s (294 k-points) on 4 vCPUs (AMD EPYC).", "Our DFT code, HSE06 single point with band energies (8 atoms, 72 k-points, bands at 2 k-points): 31 s on 16 vCPUs (AMD EPYC).", "Our DFT code, r²SCAN single point with band energies (8 atoms, 128 k-points, bands at 4 k-points): 10 s on 4 vCPUs (AMD EPYC).", "Our DFT code, r²SCAN DFPT Γ-point phonons, permittivity and Born charges with their ground state (8 atoms, 100 k-points, 400-point k-mesh for the field's response in a reduced basis, 1,176-point k-mesh for the sum of the electric susceptibility): 99 s on 16 vCPUs (AMD EPYC).", "pydefect, finite-size charge corrections, 8 runs: 2 to 3 s each on 4 vCPUs (AMD EPYC), summing to 19 s.", "Its runs, timed or not, include those on the perfect crystal, and the semilocal search for the defect's structures."]}}